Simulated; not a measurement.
{"material": "amorphous SiO₂/largely crystalline HfO₂ with an oxide layer of 50% C and 50% Ca", "family": "dipole layers between amorphous silica and largely crystalline hafnia", "design": {"dopant": "C", "codopant": "Ca", "share": 50}, "added_cations_1e14_per_cm2": {"C": 3.63, "Ca": 3.63}, "method": "Learned potentials made this structure. NEP89 quenched the two films, and PET-MAD relaxed them, and then, with every mass set to 25 u, melted the middle of the stack at 5000 K, held it at 3200 K for 4.5 ps, cooled it to 1400 K in 9 ps and then to 100 K, and relaxed it. r²SCAN at 500 eV (PAW, Γ point, dipole correction) then relaxed it for up to 12 steps, towards 0.12 eV/Å. Atoms tagged 0 stayed where the potentials put them, and those tagged 2 moved as one body. The undoped stacks' and crystalline oxides' values were calculated beforehand in the DFT code, with the same PAW files. A threshold shift is the vacuum step of a blank, which is the same stack with a layer of HfO₂, less this stack's. In trials with C alone, no chain of bonds joined the silica to the hafnia in 12 of 16 cells. The shift of such a cell is that of two separate faces with the oxide between them, and not of a bonded gate stack. About half of the carbon was free CO₂.", "check_against_measurements": "This method missed its check: for six elements, differences between mean shifts were 0.32 V off, where 0.25 was allowed and predicting no change gives 0.44. That supports a large change's direction, and not its size. The other quantities are unchecked. No measured shift was compared for C. No measured shift was compared for Ca.", "limits": "There is no silicon channel, gate metal or fixed charge, and the layer was put at the interface by hand. The potentials have no explicit long-range electrostatics. PET-MAD's energies favour large dipoles more than r²SCAN's do, so it probably exaggerates differences between layers. The slab's free faces can set its gap. The melt's height is fixed by an assumed volume for each oxide, which the added thickness mostly repeats.", "note": "This is one small glass. Its step scatters from glass to glass by 0.6 to 1.2 V, depending on the layer, so only the mean of many is a prediction. A state's shares are as the DFT code divides it among the atoms, and another division would give other shares.", "zero_of_the_shifts": "The blank only adds HfO₂ to HfO₂, which should shift nothing, yet its vacuum step lies 0.26 ± 0.05 V from that of the stack with no layer, for an unknown cause. So the zero of these shifts is unsure by about that much, and those from the blank were mostly more negative than the measured ones.", "threshold_shift_of_all_cells_V": {"mean": -0.777, "standard_error": 0.092, "cells": 124, "mean_from_the_stack_with_no_layer": -0.517}, "r2SCAN": {"vacuum_step_hafnia_less_silica_eV": -0.263, "slab_gap_eV": 4.337, "highest_filled_state_shares": {"O": 0.95, "Si": 0.0, "Hf": 0.05, "Ca": 0.0, "C": 0.0}, "lowest_empty_state_shares": {"O": 0.66, "Si": 0.15, "Hf": 0.02, "Ca": 0.17, "C": 0.01}, "threshold_shift_V": -1.661, "largest_force_left_eV_per_angstrom": 0.778, "dopants": {"C": {"effective_coordination_number": 2.67, "oxygen_bond_angstrom": 1.246, "share_of_its_oxygens_on_Si": 0.09, "share_of_its_oxygens_on_Hf": 0.64}, "Ca": {"effective_coordination_number": 4.75, "oxygen_bond_angstrom": 2.341, "share_of_its_oxygens_on_Si": 0.44, "share_of_its_oxygens_on_Hf": 0.67}}, "Si_O_Si_bridges": 44, "oxygens_on_one_Si": 8, "O_O_bonds": 0}, "structure_from_the_learned_potentials": {"cell_angstrom": [10.5, 10.5, 29.0], "elements": "O O O O O Si O Si O O O O Si O Si O Si O Si O O O O Si O Si Si Si O Si O O O Si O Si Si O Si Si O O Si O O Si O Si O O O O O O O Si Si O O O O Si O O O O O O Si O O Si O O O O Hf O Hf Hf Hf Hf O O O O O O O Hf O O O O O O Hf O Hf Hf O O O O O O Hf O O O O Hf O Hf O O O Hf O Hf O O O O Hf O O O O O Hf Hf Hf O O Hf Hf O O Hf O Hf Hf Hf Ca O O C C C O O Ca O O Ca O O C O O O O Ca", "tags": "11101000101010011001111111101001000111111101001000110011101000000100001011211122222121222121112122121111212211212121222222112212221211111211211211111111111111111111", "positions_angstrom": [[6.768, 10.337, 12.582], [2.259, 7.82, 9.679], [4.203, 4.797, 9.509], [7.817, 4.798, 7.766], [10.356, 3.671, 11.885], [1.522, 1.25, 6.016], [5.402, 3.393, 7.509], [4.64, 0.647, 6.147], [5.546, 8.51, 20.012], [2.52, 8.545, 5.196], [0.961, 5.882, 10.82], [1.077, 5.396, 6.496], [4.356, 0.591, 9.222], [9.558, 6.74, 7.728], [8.636, 4.002, 6.61], [9.484, 0.924, 8.936], [3.948, 9.491, 14.44], [3.071, 0.876, 5.902], [10.462, 2.067, 8.369], [4.301, 9.508, 12.821], [0.982, 5.763, 13.444], [7.783, 6.847, 9.637], [4.732, 1.489, 12.356], [10.087, 5.087, 11.149], [0.159, 0.973, 11.883], [2.102, 7.0, 11.086], [5.255, 0.003, 12.003], [1.106, 8.886, 5.913], [1.574, 8.001, 12.209], [4.436, 5.568, 5.514], [0.708, 10.421, 5.453], [0.753, 2.605, 9.722], [4.964, 9.688, 5.513], [10.241, 6.297, 6.308], [1.336, 2.779, 5.41], [7.748, 9.079, 12.75], [4.583, 5.232, 11.012], [9.22, 9.491, 12.204], [3.805, 2.472, 11.477], [10.1, 0.076, 13.193], [6.141, 5.591, 11.218], [9.476, 4.854, 9.66], [2.011, 4.146, 6.042], [0.67, 9.652, 13.991], [1.316, 8.785, 7.54], [4.153, 4.334, 7.994], [2.251, 2.417, 11.866], [5.995, 3.208, 5.985], [0.04, 7.7, 5.53], [4.352, 5.691, 7.135], [3.572, 6.408, 11.443], [9.254, 0.79, 14.322], [7.597, 3.036, 5.879], [9.241, 5.176, 5.641], [2.967, 10.23, 9.094], [0.73, 2.43, 11.33], [7.474, 6.48, 11.203], [9.753, 3.099, 7.351], [7.116, 7.847, 11.97], [5.626, 4.54, 5.12], [3.855, 8.33, 7.434], [4.02, 8.399, 5.805], [4.667, 7.1, 5.068], [5.421, 1.825, 5.381], [1.115, 1.322, 7.561], [5.247, 10.319, 10.372], [2.792, 3.655, 7.396], [5.012, 0.698, 7.731], [2.661, 8.774, 8.457], [3.067, 4.83, 5.0], [4.333, 3.922, 11.892], [8.626, 5.834, 8.696], [2.596, 2.421, 16.334], [5.66, 5.835, 20.332], [2.191, 2.102, 23.998], [9.335, 8.438, 19.728], [3.976, 9.846, 19.809], [5.753, 0.508, 20.277], [7.44, 8.5, 23.571], [2.189, 5.914, 22.476], [0.44, 8.501, 23.574], [0.441, 3.25, 23.573], [7.441, 7.027, 22.183], [0.112, 5.246, 17.927], [0.44, 9.752, 21.989], [7.652, 0.448, 18.238], [0.441, 1.779, 22.184], [5.691, 7.355, 23.997], [0.441, 4.502, 21.991], [5.64, 7.064, 18.567], [9.188, 9.794, 23.945], [9.119, 5.535, 20.284], [2.197, 3.779, 18.728], [5.229, 10.029, 15.303], [9.189, 2.102, 23.997], [9.721, 7.444, 14.646], [3.941, 8.5, 23.575], [7.439, 1.777, 22.183], [4.075, 1.151, 16.32], [5.69, 5.914, 22.475], [7.184, 8.336, 18.121], [4.201, 0.685, 18.245], [2.173, 5.731, 20.423], [3.845, 8.537, 17.928], [2.19, 7.353, 24.0], [7.177, 5.736, 18.233], [5.689, 0.664, 22.473], [9.19, 7.353, 23.999], [9.215, 0.428, 20.346], [7.785, 2.931, 18.844], [3.938, 4.5, 21.992], [0.415, 9.691, 19.869], [7.44, 9.751, 21.988], [1.387, 7.723, 14.19], [3.938, 9.75, 21.99], [1.783, 8.237, 16.983], [2.188, 9.795, 23.948], [2.189, 0.665, 22.474], [0.44, 7.028, 22.184], [9.19, 0.665, 22.472], [5.69, 2.104, 23.998], [5.689, 4.546, 23.95], [10.366, 2.874, 19.844], [5.38, 3.378, 19.584], [7.44, 3.249, 23.574], [3.94, 1.778, 22.185], [5.882, 1.925, 16.612], [3.94, 7.026, 22.187], [7.438, 4.501, 21.99], [2.187, 4.545, 23.95], [6.068, 1.773, 18.644], [9.19, 5.914, 22.475], [7.533, 9.474, 19.729], [1.591, 5.767, 15.543], [8.83, 5.872, 11.879], [1.239, 3.868, 16.884], [3.763, 4.66, 19.664], [9.19, 4.543, 23.947], [2.217, 0.252, 20.394], [9.453, 1.714, 18.634], [5.69, 9.795, 23.947], [0.495, 4.699, 19.823], [7.303, 4.604, 19.827], [3.94, 3.249, 23.575], [9.082, 6.993, 18.02], [3.284, 8.028, 14.591], [5.693, 7.002, 16.108], [2.537, 8.365, 17.944], [1.099, 5.093, 14.534], [5.691, 6.184, 15.28], [0.225, 0.142, 18.154], [4.136, 5.795, 18.166], [10.294, 9.858, 10.028], [2.881, 0.101, 15.006], [5.719, 5.4, 14.438], [7.374, 0.172, 15.844], [10.31, 2.504, 16.961], [9.084, 8.904, 16.212], [8.974, 8.338, 15.115], [4.004, 2.036, 9.897], [0.762, 3.899, 14.714], [2.086, 8.487, 19.193], [7.874, 8.726, 14.37], [0.752, 0.62, 15.947]]}, "structure_after_r2SCAN": {"cell_angstrom": [10.5, 10.5, 29.0], "elements": "O O O O O Si O Si O O O O Si O Si O Si O Si O O O O Si O Si Si Si O Si O O O Si O Si Si O Si Si O O Si O O Si O Si O O O O O O O Si Si O O O O Si O O O O O O Si O O Si O O O O Hf O Hf Hf Hf Hf O O O O O O O Hf O O O O O O Hf O Hf Hf O O O O O O Hf O O O O Hf O Hf O O O Hf O Hf O O O O Hf O O O O O Hf Hf Hf O O Hf Hf O O Hf O Hf Hf Hf Ca O O C C C O O Ca O O Ca O O C O O O O Ca", "tags": "11101000101010011001111111101001000111111101001000110011101000000100001011211122222121222121112122121111212211212121222222112212221211111211211211111111111111111111", "positions_angstrom": [[6.893, 10.557, 12.414], [2.254, 7.875, 9.702], [4.167, 4.851, 9.494], [7.817, 4.798, 7.766], [10.428, 3.861, 11.883], [1.522, 1.25, 6.016], [5.402, 3.393, 7.509], [4.64, 0.647, 6.147], [5.291, 9.126, 19.786], [2.52, 8.545, 5.196], [0.709, 6.253, 10.893], [1.077, 5.396, 6.496], [4.338, 0.626, 9.203], [9.558, 6.74, 7.728], [8.636, 4.002, 6.61], [9.536, 0.916, 8.978], [3.998, 9.867, 14.382], [3.071, 0.876, 5.902], [10.462, 2.067, 8.369], [4.506, 9.629, 12.83], [1.4, 6.118, 13.41], [7.714, 6.836, 9.557], [4.77, 1.584, 12.263], [9.992, 5.24, 11.17], [0.163, 1.17, 11.885], [2.004, 7.195, 11.185], [5.354, 0.127, 11.925], [1.106, 8.886, 5.913], [1.633, 8.351, 12.212], [4.436, 5.568, 5.514], [0.708, 10.421, 5.453], [0.734, 2.7, 9.691], [4.964, 9.688, 5.513], [10.241, 6.297, 6.308], [1.336, 2.779, 5.41], [7.805, 9.26, 12.607], [4.486, 5.339, 11.004], [9.309, 9.651, 12.169], [3.828, 2.563, 11.414], [10.084, 0.285, 13.184], [5.99, 5.852, 11.232], [9.471, 4.882, 9.674], [2.011, 4.146, 6.042], [0.68, 9.945, 14.016], [1.316, 8.785, 7.54], [4.153, 4.334, 7.994], [2.277, 2.558, 11.8], [5.995, 3.208, 5.985], [0.04, 7.7, 5.53], [4.352, 5.691, 7.135], [3.396, 6.412, 11.467], [9.185, 0.972, 14.274], [7.597, 3.036, 5.879], [9.241, 5.176, 5.641], [2.957, 10.253, 9.066], [0.749, 2.595, 11.304], [7.384, 6.618, 11.136], [9.753, 3.099, 7.351], [7.178, 8.091, 11.732], [5.626, 4.54, 5.12], [3.855, 8.33, 7.434], [4.02, 8.399, 5.805], [4.667, 7.1, 5.068], [5.421, 1.825, 5.381], [1.115, 1.322, 7.561], [5.263, 10.375, 10.314], [2.792, 3.655, 7.396], [5.012, 0.698, 7.731], [2.661, 8.774, 8.457], [3.067, 4.83, 5.0], [4.389, 3.993, 11.852], [8.626, 5.834, 8.696], [2.331, 2.688, 16.323], [5.439, 6.464, 20.181], [1.942, 2.723, 23.843], [8.914, 9.032, 19.714], [3.792, 10.506, 19.657], [5.516, 1.165, 20.13], [7.192, 9.121, 23.416], [1.94, 6.534, 22.321], [0.191, 9.122, 23.419], [0.192, 3.87, 23.418], [7.192, 7.648, 22.028], [-0.07, 5.686, 17.791], [0.191, 10.372, 21.834], [7.388, 1.09, 18.071], [0.192, 2.399, 22.029], [5.442, 7.976, 23.842], [0.192, 5.122, 21.836], [5.484, 7.628, 18.395], [8.939, 10.415, 23.79], [8.935, 6.082, 20.127], [2.09, 4.31, 18.617], [5.197, 10.414, 15.344], [8.94, 2.723, 23.842], [9.756, 7.578, 14.315], [3.692, 9.121, 23.42], [7.19, 2.398, 22.028], [3.977, 1.664, 16.103], [5.441, 6.534, 22.32], [6.901, 9.042, 17.866], [4.149, 1.172, 18.011], [1.949, 6.317, 20.264], [3.114, 9.176, 17.971], [1.941, 7.974, 23.845], [7.021, 6.386, 18.151], [5.44, 1.285, 22.318], [8.941, 7.974, 23.844], [8.927, 1.056, 20.178], [7.594, 3.569, 18.679], [3.689, 5.12, 21.837], [0.064, 10.232, 19.719], [7.191, 10.372, 21.833], [1.453, 8.091, 14.304], [3.689, 10.371, 21.835], [1.392, 8.811, 16.549], [1.939, 10.416, 23.793], [1.94, 1.286, 22.319], [0.192, 7.649, 22.029], [8.941, 1.286, 22.317], [5.441, 2.725, 23.843], [5.44, 5.166, 23.795], [10.275, 3.353, 19.613], [5.193, 4.01, 19.463], [7.191, 3.87, 23.419], [3.691, 2.398, 22.03], [5.515, 2.802, 16.483], [3.691, 7.647, 22.032], [7.189, 5.121, 21.835], [1.938, 5.165, 23.796], [5.85, 2.458, 18.413], [8.942, 6.535, 22.32], [7.233, 10.139, 19.599], [1.567, 6.13, 15.576], [8.658, 5.909, 11.859], [1.1, 4.288, 16.808], [3.574, 5.308, 19.524], [8.941, 5.164, 23.792], [1.946, 0.654, 20.133], [9.213, 2.303, 18.415], [5.442, 10.416, 23.792], [0.311, 5.203, 19.69], [7.084, 5.191, 19.707], [3.691, 3.87, 23.42], [9.024, 7.493, 18.054], [3.34, 8.418, 14.652], [5.578, 7.343, 15.941], [1.88, 8.873, 17.718], [1.306, 5.431, 14.48], [5.08, 6.48, 15.334], [-0.175, 0.614, 17.956], [3.939, 6.445, 17.995], [10.491, 9.945, 10.127], [2.953, 0.583, 14.647], [4.642, 5.63, 14.691], [7.316, -0.091, 16.073], [10.11, 3.002, 16.754], [8.979, 8.738, 16.031], [8.933, 8.309, 14.872], [3.98, 2.089, 9.834], [0.988, 4.23, 14.577], [1.079, 8.698, 18.727], [7.837, 8.766, 14.185], [0.648, 1.083, 15.85]]}, "run_times": ["melt and quench of 2 cells with the learned potential PET-MAD, 64 runs (164 atoms): 2,156 to 4,932 s each on 4 vCPUs (AMD EPYC, Intel Xeon).", "r²SCAN relaxation, 125 runs (164 atoms): 141 to 1,114 s each on 16 vCPUs (AMD EPYC, Intel Xeon).", "HSE06 single point, 4 runs (164 atoms): 451 to 696 s each on 16 vCPUs (AMD EPYC)."]}